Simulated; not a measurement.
{"subject": "A step of wet etching: the Ge–O bond of Ge(OH)₃–OGe(OH)₃, attacked in water by F⁻, with 6 further water molecules", "context": "The cluster is a free molecule that stands for one site of GeO₂, with no lattice to hold it. The etchant is met in ammonium fluoride and buffered HF. Clusters and etchants are crossed systematically, so this needn't be a workable etch, and one step's rate isn't a film's etch rate.", "cluster_smiles": "[OH][Ge]([OH])([OH])[O:2][Ge:1]([OH])([OH])[OH]", "etchant_smiles": "[F-:3]", "numbered_atoms": "1 is the centre, 2 leaves it, and 3 or an atom like it attacks. Protons on N, O, S and halogens are free to move, so the names are of the starting forms.", "total_charge": -1, "method": {"search": "A learned potential (OrbMol-v2), with a correction for the solvent that we fitted to DFT, searched at random for the complexes, intermediates and saddles, with protons passing directly or by way of the other molecules. It kept only paths on which the named etchant breaks the named bond, though a water may bind the centre too, and which leave the cluster's other bonds whole. So an attack by another of the molecules, on another bond or on a capping group may be faster. Most of that search ran on a quicker network that we taught to copy the potential, which then refined the lowest. All structures are closed shells, so no path by way of radicals, or of the solid's own electrons and holes, was searched.", "structures_and_vibrations": "B3LYP-D4 in PySCF, in a C-PCM continuum of water with SMD's radii (but at least 2 Å for metals), then converged the lowest candidates, followed each saddle downhill to both its ends by relaxations in short steps, and gave the vibrations, by differences of its forces. Its basis is def2-SVP on H to F, and def2-TZVP on heavier atoms without the main groups' f functions, with diffuse functions on N, chalcogens and halogens. Every structure, vibration and energy here is from DFT or beyond. ", "energies": "Final energies are single points by PySCF, in the def2-TZVPD basis with density fitting, in SMD's continuum of water at 25 °C, with SMD18's radii for Br and I and at least 2 Å for each metal. Elements past Kr have def2's scalar-relativistic core potentials, and there is no other relativity, no spin–orbit coupling and no counterpoise correction. The second continuum is C-PCM, with 1.2 times the van der Waals radii (1.32 Å for H, and at least 2.4 Å for metals) and no surface tensions. The values in a vacuum are on the same structures. There most ions with two or more negative charges don't bind their last electrons, which only the basis holds in. CCSD(T) is a composite estimate of its basis limit in a vacuum, with ωB97M-V's solvation energy added: Hartree–Fock in quadruple zeta, MP2's correlation extrapolated from triple and quadruple zeta (both by PySCF), and Psi4's DLPNO-CCSD(T) less its local MP2 in triple zeta, with its normal cut-offs, but for a tight one on pairs and looser ones on triples. The bases are jun-cc-pV(n+d)Z for H, B to F and Al to Cl, cc-pwCVnZ for the d block, and aug-cc-pwCVnZ less its highest diffuse shell for the heavier p block, with core potentials from Cu on. The d block's outer cores and the heavier p block's d shells are correlated, and other cores are frozen. On 14 small reactions of ours, the local approximation was 0.014 eV (0.6% of their mean size) from canonical CCSD(T) on average, and at most 0.04 eV (3%), and bound every complex a little too weakly.", "charges_and_bond_orders": "Charges, Wiberg's bond orders (both in intrinsic atomic orbitals) and frontier levels are ωB97M-V's in SMD. Atoms are numbered by their lines in that point's own structure, and angles are in degrees.", "free_energies": "A free energy adds to each method's energy the zero-point and thermal terms of a rigid rotor and harmonic oscillator, with Grimme's free-rotor entropy for soft modes, at 1 mol/L. Each state is the lowest arrangement that was found for it, with no symmetry number or entropy of conformers, so values are for one bond. Changes of conformer and of hydrogen bonds, the moves of protons away from an intermediate's centre or within the reactants' and products' complexes, and a metal's uptake of water are all taken to be fast.", "barriers_and_rates": "The barrier is the largest rise in free energy along the path, from the separate reactants, their complex, or any intermediate that is reached before that rise's top. B3LYP-D4, with estimated thermal terms, judges which minima off the path are so reached. But where such a minimum seemed deep enough to raise the barrier, and its way in lay within about 30 kJ/mol of that top, ωB97M-V at 25 °C settles it for all methods. Every method's barrier is along the path that is lowest by ωB97M-V, which needn't be its own lowest. Rates are Eyring's, with no tunnelling or recrossing. The continuum is that of pure water at 25 °C at every temperature, which is a rough stand-in for a hot or concentrated bath, and its own entropy is counted in the energy. Bringing molecules together costs a gas's entropy here, so a barrier from the separate reactants probably grows too fast with temperature, by roughly 15 kJ/mol in 100 K, and these rates give no reliable activation energy."}, "known_errors": "These calculations missed their check against measurements, in every method. On 31 measured rates of molecules in water, ωB97M-V's barriers are 13 kJ/mol (17%) off on average, which is over a hundredfold in rate. It orders 49 of 53 clearly different pairs of molecules' rates rightly, but its differences are about as far off as the measured ones are large. Against 19 etch rates of Si, Ge and their compounds, each taken as one site's barrier, it's 27 kJ/mol (30%) off, and orders only 16 of 21 clear pairs rightly, so it doesn't predict selectivities. Its 22 activation energies are 30 kJ/mol (51%) too low on average. No molecule tested an oxidation, fluoride's attack on Si, or any bond of Si or Ge but Si–O, and nothing tested HfO₂, ZrO₂, a low-k film or any III–V compound but AlN. In our own tests, three new searches in place of the one, with an earlier and less thorough way of following them up, moved 102 barriers by 4 kJ/mol (6%) on average, 13 of them by over 10, and by at most 26. Converging and vibrating the structures again in a triple-zeta basis on every atom moved 21 smaller cases' barriers by 1.2 kJ/mol (1.4%) on average, and by at most 4. The forces leave out the grid's response. Adding it, on a finer grid, moved 34 structures' free energies by 0.3 kJ/mol on average (0.4% of a typical barrier), and by at most 3.", "separate_reactants": {"about": "The zero of every level is the cluster alone at 1 mol/L, and the etchant together with its waters at 1 mol/L, each in the continuum. The etchant's waters are arranged as in a further search, for forms with fewer hydrogen bonds, whose softer vibrations lower the free energy. ", "cluster": {"centre": "Ge6", "centre's_charge": 1.8, "centre's_neighbours": [{"atoms": "Ge6–O5", "group": "O(Ge), which leaves", "length_ang": 1.78, "bond_order": 0.73, "charge": -0.94, "hydrogen_bonds_accepted": 0}, {"atoms": "Ge6–O7", "group": "OH", "length_ang": 1.769, "bond_order": 0.79, "charge": -0.87, "hydrogen_bonds_accepted": 0, "angle_from_the_leaving_atom": 110}, {"atoms": "Ge6–O8", "group": "OH", "length_ang": 1.774, "bond_order": 0.78, "charge": -0.88, "hydrogen_bonds_accepted": 0, "angle_from_the_leaving_atom": 110}, {"atoms": "Ge6–O9", "group": "OH", "length_ang": 1.768, "bond_order": 0.79, "charge": -0.87, "hydrogen_bonds_accepted": 0, "angle_from_the_leaving_atom": 111}], "highest_filled_eV": -11.494, "lowest_empty_eV": 0.254}, "etchant_with_its_waters": {"molecules": "F⁻ + 6 H₂O", "highest_filled_eV": -11.14, "imaginary_modes_counted_as_real_per_cm": ["4i"]}}, "mechanism": "associative: the centre takes a new group, and the bond breaks afterwards", "lowest_path_found": [{"point": "the reactants' complex", "molecules": "Ge₂H₆O₇ + F⁻ + 6 H₂O", "free_energy_at_25_C_kJ_per_mol": {"ωB97M-V": 12.4, "PBE0-D3(BJ)": 0.1, "r²SCAN-D4": -3.8, "LC-ωPBE-D3(BJ)": 16.8, "ωB97M-V in C-PCM": -3.4}, "energy_without_thermal_terms_by_ωB97M-V_kJ_per_mol": -93.8, "centre": "Ge6", "centre's_charge": 1.77, "centre's_neighbours": [{"atoms": "Ge6–O5", "group": "O(Ge), which leaves", "length_ang": 1.78, "bond_order": 0.73, "charge": -0.93, "hydrogen_bonds_accepted": 1}, {"atoms": "Ge6–O7", "group": "OH", "length_ang": 1.762, "bond_order": 0.81, "charge": -0.9, "hydrogen_bonds_accepted": 0, "angle_from_the_leaving_atom": 113}, {"atoms": "Ge6–O8", "group": "OH", "length_ang": 1.781, "bond_order": 0.76, "charge": -0.84, "hydrogen_bonds_accepted": 1, "angle_from_the_leaving_atom": 105}, {"atoms": "Ge6–O9", "group": "OH", "length_ang": 1.768, "bond_order": 0.8, "charge": -0.89, "hydrogen_bonds_accepted": 0, "angle_from_the_leaving_atom": 107}]}, {"point": "saddle 1", "what": "Between the two ends of its descents, Ge6–F10 forms.", "unstable_mode_per_cm": "136i", "that_mode_mostly_changes": ["Ge6–F10"], "free_energy_at_25_C_kJ_per_mol": {"ωB97M-V": 26.4, "PBE0-D3(BJ)": 22.5, "r²SCAN-D4": 12.3, "LC-ωPBE-D3(BJ)": 35.2, "ωB97M-V in C-PCM": 9.6}, "energy_without_thermal_terms_by_ωB97M-V_kJ_per_mol": -77.7, "centre": "Ge6", "centre's_charge": 1.74, "centre's_neighbours": [{"atoms": "Ge6–O5", "group": "O(Ge), which leaves", "length_ang": 1.794, "bond_order": 0.69, "charge": -0.92, "hydrogen_bonds_accepted": 1}, {"atoms": "Ge6–O7", "group": "OH", "length_ang": 1.778, "bond_order": 0.78, "charge": -0.87, "hydrogen_bonds_accepted": 0, "angle_from_the_leaving_atom": 114}, {"atoms": "Ge6–O8", "group": "OH", "length_ang": 1.788, "bond_order": 0.75, "charge": -0.91, "hydrogen_bonds_accepted": 0, "angle_from_the_leaving_atom": 103}, {"atoms": "Ge6–O9", "group": "OH", "length_ang": 1.786, "bond_order": 0.75, "charge": -0.85, "hydrogen_bonds_accepted": 1, "angle_from_the_leaving_atom": 116}, {"atoms": "Ge6–F10", "group": "F", "length_ang": 2.437, "bond_order": 0.16, "charge": -0.67, "hydrogen_bonds_accepted": 2, "angle_from_the_leaving_atom": 83}]}, {"point": "intermediate 1", "what": "an adduct", "molecules": "Ge₂H₆O₇F⁻ + 6 H₂O", "free_energy_at_25_C_kJ_per_mol": {"ωB97M-V": -2.6, "PBE0-D3(BJ)": -2.0, "r²SCAN-D4": -13.3, "LC-ωPBE-D3(BJ)": 7.4, "ωB97M-V in C-PCM": -23.4}, "energy_without_thermal_terms_by_ωB97M-V_kJ_per_mol": -109.4, "centre": "Ge6", "centre's_charge": 1.76, "centre's_neighbours": [{"atoms": "Ge6–O5", "group": "O(Ge), which leaves", "length_ang": 1.86, "bond_order": 0.57, "charge": -0.94, "hydrogen_bonds_accepted": 1}, {"atoms": "Ge6–O7", "group": "OH", "length_ang": 1.809, "bond_order": 0.7, "charge": -0.85, "hydrogen_bonds_accepted": 1, "angle_from_the_leaving_atom": 90}, {"atoms": "Ge6–O8", "group": "OH", "length_ang": 1.823, "bond_order": 0.67, "charge": -0.83, "hydrogen_bonds_accepted": 2, "angle_from_the_leaving_atom": 92}, {"atoms": "Ge6–O9", "group": "OH", "length_ang": 1.807, "bond_order": 0.71, "charge": -0.85, "hydrogen_bonds_accepted": 1, "angle_from_the_leaving_atom": 91}, {"atoms": "Ge6–F10", "group": "F", "length_ang": 1.884, "bond_order": 0.47, "charge": -0.66, "hydrogen_bonds_accepted": 0, "angle_from_the_leaving_atom": 179}]}, {"point": "saddle 2", "what": "Between the two ends of its descents, Ge6–O5 breaks.", "unstable_mode_per_cm": "83i", "that_mode_mostly_changes": ["O5–Ge6"], "free_energy_at_25_C_kJ_per_mol": {"ωB97M-V": 54.9, "PBE0-D3(BJ)": 44.8, "r²SCAN-D4": 34.8, "LC-ωPBE-D3(BJ)": 62.0, "ωB97M-V in C-PCM": 32.2}, "energy_without_thermal_terms_by_ωB97M-V_kJ_per_mol": -47.4, "centre": "Ge6", "centre's_charge": 1.8, "centre's_neighbours": [{"atoms": "Ge6–O5", "group": "O(Ge), which leaves", "length_ang": 2.716, "bond_order": 0.1, "charge": -0.97, "hydrogen_bonds_accepted": 3}, {"atoms": "Ge6–O7", "group": "OH", "length_ang": 1.77, "bond_order": 0.79, "charge": -0.88, "hydrogen_bonds_accepted": 0, "angle_from_the_leaving_atom": 69}, {"atoms": "Ge6–O8", "group": "OH", "length_ang": 1.762, "bond_order": 0.81, "charge": -0.88, "hydrogen_bonds_accepted": 0, "angle_from_the_leaving_atom": 86}, {"atoms": "Ge6–O9", "group": "OH", "length_ang": 1.768, "bond_order": 0.78, "charge": -0.86, "hydrogen_bonds_accepted": 1, "angle_from_the_leaving_atom": 86}, {"atoms": "Ge6–F10", "group": "F", "length_ang": 1.781, "bond_order": 0.59, "charge": -0.6, "hydrogen_bonds_accepted": 0, "angle_from_the_leaving_atom": 167}]}, {"point": "the products' complex", "molecules": "GeH₄O₄F⁻ + GeH₄O₄ + 5 H₂O", "free_energy_at_25_C_kJ_per_mol": {"ωB97M-V": 14.5, "PBE0-D3(BJ)": 13.2, "r²SCAN-D4": 1.3, "LC-ωPBE-D3(BJ)": 24.1, "ωB97M-V in C-PCM": -0.8}, "energy_without_thermal_terms_by_ωB97M-V_kJ_per_mol": -83.5, "centre": "Ge6", "centre's_charge": 1.75, "centre's_neighbours": [{"atoms": "Ge6–O5", "group": "OH(Ge), which leaves", "length_ang": 4.566, "bond_order": 0, "charge": -0.87, "hydrogen_bonds_accepted": 1}, {"atoms": "Ge6–O7", "group": "OH", "length_ang": 1.853, "bond_order": 0.63, "charge": -0.93, "hydrogen_bonds_accepted": 0}, {"atoms": "Ge6–O8", "group": "OH", "length_ang": 1.805, "bond_order": 0.71, "charge": -0.86, "hydrogen_bonds_accepted": 1}, {"atoms": "Ge6–O9", "group": "OH", "length_ang": 1.82, "bond_order": 0.67, "charge": -0.84, "hydrogen_bonds_accepted": 1}, {"atoms": "Ge6–F10", "group": "F", "length_ang": 1.923, "bond_order": 0.42, "charge": -0.63, "hydrogen_bonds_accepted": 1}, {"atoms": "Ge6–O13", "group": "OH", "length_ang": 1.809, "bond_order": 0.72, "charge": -0.89, "hydrogen_bonds_accepted": 0}]}], "barrier": {"at_25_C_kJ_per_mol": {"ωB97M-V": 57.4, "PBE0-D3(BJ)": 46.9, "r²SCAN-D4": 48.1, "LC-ωPBE-D3(BJ)": 62.0, "ωB97M-V in C-PCM": 55.7}, "range_over_the_methods_kJ_per_mol": 15.1, "that_range_as_percent_of_ωB97M-V's_barrier": 26, "by_ωB97M-V_it_runs": "from intermediate 1 to saddle 2", "its_parts_by_ωB97M-V_kJ_per_mol": {"energy_in_a_vacuum": 60.5, "the_continuum": 1.5, "zero_point_energy": -4.4, "thermal_enthalpy": -1.4, "minus_T_times_entropy": 1.2}, "the_same_rise_by_the_structures'_B3LYP-D4_kJ_per_mol": 45.6}, "rates": [{"celsius": 25, "barrier_by_ωB97M-V_kJ_per_mol": 57.4, "log10_of_the_rate_per_second_with_1_mol_per_L_of_etchant": {"ωB97M-V": 2.7, "PBE0-D3(BJ)": 4.6, "r²SCAN-D4": 4.4, "LC-ωPBE-D3(BJ)": 1.9, "ωB97M-V in C-PCM": 3.0}, "log10_of_the_dilute_rate_constant_from_the_separate_reactants_by_ωB97M-V_L_per_mol_s": 3.2}, {"celsius": 80, "barrier_by_ωB97M-V_kJ_per_mol": 71.1, "log10_of_the_rate_per_second_with_1_mol_per_L_of_etchant": {"ωB97M-V": 2.4, "PBE0-D3(BJ)": 3.8, "r²SCAN-D4": 5.3, "LC-ωPBE-D3(BJ)": 1.3, "ωB97M-V in C-PCM": 4.6}}], "another_path": {"mechanism": "associative: the centre takes a new group, and the bond breaks afterwards", "points": ["the reactants' complex", "saddle 1", "intermediate 1", {"point": "saddle 3", "what": "Between the two ends of its descents, H29 moves from O14 to O5.", "unstable_mode_per_cm": "598i", "that_mode_mostly_changes": ["O14–H29", "O5–H29"], "free_energy_at_25_C_kJ_per_mol": {"ωB97M-V": 49.7, "PBE0-D3(BJ)": 38.4, "r²SCAN-D4": 23.3, "LC-ωPBE-D3(BJ)": 55.2, "ωB97M-V in C-PCM": 24.2}, "energy_without_thermal_terms_by_ωB97M-V_kJ_per_mol": -47.0, "centre": "Ge6", "centre's_charge": 1.77, "centre's_neighbours": [{"atoms": "Ge6–O5", "group": "OH(Ge), which leaves", "length_ang": 1.907, "bond_order": 0.51, "charge": -0.86, "hydrogen_bonds_accepted": 0}, {"atoms": "Ge6–O7", "group": "OH", "length_ang": 1.804, "bond_order": 0.71, "charge": -0.86, "hydrogen_bonds_accepted": 1, "angle_from_the_leaving_atom": 90}, {"atoms": "Ge6–O8", "group": "OH", "length_ang": 1.796, "bond_order": 0.74, "charge": -0.88, "hydrogen_bonds_accepted": 0, "angle_from_the_leaving_atom": 89}, {"atoms": "Ge6–O9", "group": "OH", "length_ang": 1.808, "bond_order": 0.69, "charge": -0.84, "hydrogen_bonds_accepted": 1, "angle_from_the_leaving_atom": 90}, {"atoms": "Ge6–F10", "group": "F", "length_ang": 1.877, "bond_order": 0.48, "charge": -0.65, "hydrogen_bonds_accepted": 0, "angle_from_the_leaving_atom": 180}], "other_changing_bonds": [{"atoms": "O5–H29", "length_ang": 1.193, "bond_order": 0.43}, {"atoms": "O14–H29", "length_ang": 1.226, "bond_order": 0.41}]}, {"point": "intermediate 2", "what": "an adduct", "molecules": "Ge₂H₆O₇F⁻ + 6 H₂O", "free_energy_at_25_C_kJ_per_mol": {"ωB97M-V": 47.7, "PBE0-D3(BJ)": 41.0, "r²SCAN-D4": 28.4, "LC-ωPBE-D3(BJ)": 56.2, "ωB97M-V in C-PCM": 21.2}, "energy_without_thermal_terms_by_ωB97M-V_kJ_per_mol": -54.6, "centre": "Ge6", "centre's_charge": 1.78, "centre's_neighbours": [{"atoms": "Ge6–O5", "group": "OH(Ge), which leaves", "length_ang": 1.945, "bond_order": 0.45, "charge": -0.81, "hydrogen_bonds_accepted": 0}, {"atoms": "Ge6–O7", "group": "OH", "length_ang": 1.798, "bond_order": 0.72, "charge": -0.85, "hydrogen_bonds_accepted": 1, "angle_from_the_leaving_atom": 88}, {"atoms": "Ge6–O8", "group": "OH", "length_ang": 1.792, "bond_order": 0.74, "charge": -0.88, "hydrogen_bonds_accepted": 0, "angle_from_the_leaving_atom": 88}, {"atoms": "Ge6–O9", "group": "OH", "length_ang": 1.802, "bond_order": 0.7, "charge": -0.84, "hydrogen_bonds_accepted": 1, "angle_from_the_leaving_atom": 88}, {"atoms": "Ge6–F10", "group": "F", "length_ang": 1.859, "bond_order": 0.49, "charge": -0.64, "hydrogen_bonds_accepted": 0, "angle_from_the_leaving_atom": 179}]}, {"point": "saddle 4", "what": "Between the two ends of its descents, Ge6–O5 breaks and H17 moves from O8 to O1.", "unstable_mode_per_cm": "836i", "that_mode_mostly_changes": ["O8–H17", "O1–H17"], "free_energy_at_25_C_kJ_per_mol": {"ωB97M-V": 61.2, "PBE0-D3(BJ)": 53.5, "r²SCAN-D4": 38.9, "LC-ωPBE-D3(BJ)": 69.1, "ωB97M-V in C-PCM": 45.4}, "energy_without_thermal_terms_by_ωB97M-V_kJ_per_mol": -28.4, "centre": "Ge6", "centre's_charge": 1.74, "centre's_neighbours": [{"atoms": "Ge6–O5", "group": "OH(Ge), which leaves", "length_ang": 2.183, "bond_order": 0.28, "charge": -0.82, "hydrogen_bonds_accepted": 0}, {"atoms": "Ge6–O7", "group": "OH", "length_ang": 1.8, "bond_order": 0.71, "charge": -0.87, "hydrogen_bonds_accepted": 1, "angle_from_the_leaving_atom": 84}, {"atoms": "Ge6–O8", "group": "O", "length_ang": 1.751, "bond_order": 0.87, "charge": -0.95, "hydrogen_bonds_accepted": 2, "angle_from_the_leaving_atom": 90}, {"atoms": "Ge6–O9", "group": "OH", "length_ang": 1.794, "bond_order": 0.75, "charge": -0.88, "hydrogen_bonds_accepted": 0, "angle_from_the_leaving_atom": 84}, {"atoms": "Ge6–F10", "group": "F", "length_ang": 1.834, "bond_order": 0.51, "charge": -0.64, "hydrogen_bonds_accepted": 0, "angle_from_the_leaving_atom": 173}], "other_changing_bonds": [{"atoms": "O1–H17", "length_ang": 1.207, "bond_order": 0.43}, {"atoms": "O8–H17", "length_ang": 1.218, "bond_order": 0.41}]}, "the products' complex"], "barrier_at_25_C_kJ_per_mol": {"ωB97M-V": 63.8, "PBE0-D3(BJ)": 55.5, "r²SCAN-D4": 52.2, "LC-ωPBE-D3(BJ)": 69.1, "ωB97M-V in C-PCM": 68.8}}, "net_reaction": {"about": "That bond's reaction with the neutral reagent, between separate molecules in the continuum with no explicit water, each at 1 mol/L but for water, which is pure. Against eight measured equilibria, ωB97M-V's net reactions are 28 kJ/mol (109%) too favourable for the four in which HF replaces a borate's OH, and 6 (47%) off on average for the rest. Against the NBS tables (Wagman et al., J. Phys. Chem. Ref. Data 11, Suppl. 2, 1982), ωB97M-V in SMD hydrates a lone HF 14 kJ/mol (43%) too weakly, and a water 4 kJ/mol (16%) too strongly, which by itself makes the side with HF too high.", "smiles": "F + [OH][Ge]([OH])([OH])[O][Ge]([OH])([OH])[OH] >> [OH][Ge]([OH])([OH])[F] + [OH][Ge]([OH])([OH])[OH]", "free_energy_at_25_C_kJ_per_mol": {"ωB97M-V": -29.3, "PBE0-D3(BJ)": -27.7, "r²SCAN-D4": -31.4, "LC-ωPBE-D3(BJ)": -28.6, "CCSD(T)": -25.0, "ωB97M-V in C-PCM": -22.6}, "energy_without_thermal_terms_by_ωB97M-V_kJ_per_mol": -16.0}, "other_saddles_or_held_points": {"about": "These are the structures' own B3LYP-D4 energies, with no thermal terms, above the reactants' complex. None is on the paths above.", "list": [{"between": ["intermediate 1", "an adduct"], "is_a_saddle": true, "energy_kJ_per_mol": 37.3, "changing_bonds_ang": ["Ge–O 2.60"]}, {"between": ["the products' complex", "an adduct"], "is_a_saddle": true, "energy_kJ_per_mol": 50.1, "changing_bonds_ang": ["O–Ge 2.46"]}, {"between": ["an adduct", "an adduct"], "is_a_saddle": true, "energy_kJ_per_mol": 75.5, "changing_bonds_ang": ["O–H 1.57", "O–H 1.43", "O–H 1.06", "O–H 1.19", "O–H 1.23", "O–H 1.02"]}]}, "starts_in_the_search": 9769, "series": ["Ge–OGe(OH)₃, with OH or F on the centre, in which what changes is the number of F groups on the centre", "Ge(OH)₃ bound to a bridge or a halogen, in which what changes is the group that leaves", "M(OH)₃–OM(OH)₃, in which what changes is the element M", "Ge(OH)₃–OGe(OH)₃ with each etchant"], "structures_ang": {"the separate cluster": ["O -1.713 0.677 0.645", "Ge -0.489 -0.357 1.429", "O 0.066 0.239 2.997", "O -1.063 -1.975 1.843", "O 0.837 -0.387 0.258", "Ge 0.955 0.186 -1.424", "O 2.352 1.255 -1.607", "O -0.570 0.955 -1.904", "O 1.410 -1.136 -2.508", "H -2.595 0.633 1.051", "H 0.411 1.146 2.950", "H -1.401 -2.460 1.071", "H 2.268 2.072 -1.087", "H -1.192 0.974 -1.143", "H 0.725 -1.821 -2.571"], "the reactants' complex": ["O 1.116 -1.364 -2.671", "Ge -0.162 -1.349 -1.459", "O -1.331 -0.029 -1.699", "O -0.992 -2.893 -1.610", "O 0.612 -1.175 0.149", "Ge -0.026 -0.730 1.750", "O -1.115 0.654 1.688", "O -0.938 -2.154 2.311", "O 1.359 -0.495 2.823", "F 0.197 2.748 1.009", "O -2.814 -2.938 0.374", "O 2.295 1.065 -2.456", "O -0.018 2.303 -1.497", "O 2.420 1.862 1.939", "O 3.201 0.079 -0.049", "O -3.725 -0.439 -0.412", "H 1.586 -0.483 -2.687", "H -0.900 0.869 -1.624", "H -1.686 -2.991 -0.897", "H -0.627 1.499 1.433", "H -1.335 -2.024 3.188", "H 1.811 0.365 2.618", "H -3.236 -2.075 0.145", "H -2.214 -2.721 1.120", "H 1.508 1.585 -2.172", "H 2.729 0.814 -1.605", "H -0.399 3.081 -1.931", "H 0.071 2.538 -0.522", "H 2.877 2.519 2.485", "H 1.585 2.298 1.595", "H 3.068 0.763 0.644", "H 2.391 -0.466 0.016", "H -4.410 -0.500 -1.094", "H -2.895 -0.219 -0.901"], "saddle 1": ["O 1.714 -0.658 -1.603", "Ge 1.583 -0.433 0.155", "O 2.554 0.951 0.672", "O 2.314 -1.838 0.926", "O -0.106 -0.199 0.676", "Ge -1.714 -0.325 -0.107", "O -2.964 -1.077 0.910", "O -2.334 1.350 -0.028", "O -1.703 -0.616 -1.869", "F -1.229 -2.713 -0.077", "O 0.055 -2.825 -2.340", "O 0.203 1.206 -2.842", "O 1.047 3.121 1.346", "O -0.402 3.131 -0.947", "O 0.445 -3.616 1.632", "O -0.361 1.431 2.920", "H 1.245 0.075 -2.094", "H 2.030 1.766 0.876", "H 1.646 -2.534 1.188", "H -2.763 -2.031 0.904", "H -1.686 2.002 -0.383", "H -1.218 -1.433 -2.123", "H 0.757 -2.162 -2.166", "H -0.356 -2.962 -1.450", "H -0.575 0.634 -2.663", "H 0.081 1.954 -2.213", "H 0.523 2.647 2.044", "H 1.453 3.890 1.775", "H -0.680 4.021 -1.207", "H 0.148 3.242 -0.131", "H 0.662 -4.524 1.373", "H -0.248 -3.310 0.975", "H -0.272 0.758 2.207", "H 0.152 1.080 3.663"], "intermediate 1": ["O -2.476 0.419 -0.464", "Ge -1.022 -0.157 -1.314", "O -1.225 -1.783 -1.994", "O -0.761 0.876 -2.734", "O 0.338 -0.118 -0.193", "Ge 1.866 0.941 -0.176", "O 1.824 0.949 1.632", "O 1.027 2.271 -1.098", "O 2.786 -0.334 -1.068", "F 3.420 2.006 -0.128", "O -1.384 3.120 0.099", "O 1.571 -2.395 -2.549", "O -2.237 -0.144 2.181", "O -0.178 -1.989 1.666", "O -0.587 2.042 2.562", "O -1.629 -3.573 -0.009", "H -1.947 2.354 -0.126", "H -1.418 -2.465 -1.292", "H -0.142 1.588 -2.465", "H 2.585 1.445 1.973", "H 1.648 2.988 -1.302", "H 3.699 -0.051 -1.232", "H -0.880 2.519 1.752", "H -0.532 2.919 -0.349", "H 0.611 -2.269 -2.417", "H 1.986 -1.670 -2.033", "H -2.443 0.178 0.505", "H 0.564 -2.237 2.235", "H 0.167 -1.312 1.025", "H -1.589 -0.881 2.152", "H -1.681 0.643 2.404", "H 0.279 1.654 2.300", "H -1.179 -4.408 -0.208", "H -1.060 -3.124 0.664"], "saddle 2": ["O 2.822 0.054 0.361", "Ge 1.096 -0.049 0.821", "O 0.981 -1.297 2.100", "O 0.742 1.494 1.673", "O 0.064 -0.322 -0.545", "Ge 0.853 0.952 -2.810", "O 1.015 -0.803 -2.971", "O -0.732 1.723 -2.789", "O 2.106 1.706 -1.818", "F 1.347 1.417 -4.456", "O -1.545 -1.114 3.236", "O 1.151 3.521 -0.109", "O -1.930 1.440 2.198", "O -2.157 0.986 -0.555", "O 0.750 -3.785 1.033", "O -1.183 -2.679 -0.520", "H 2.861 0.591 -0.461", "H 0.978 -2.219 1.725", "H -0.220 1.540 1.924", "H 0.751 -1.120 -2.076", "H -1.289 1.505 -1.999", "H 1.743 2.439 -1.239", "H -2.087 -1.787 2.797", "H -0.640 -1.235 2.861", "H 0.953 2.855 0.598", "H 0.284 3.844 -0.400", "H -1.914 0.529 2.577", "H -2.163 1.313 1.250", "H -2.882 0.395 -0.807", "H -1.333 0.398 -0.479", "H 0.048 -3.501 0.392", "H 1.507 -4.040 0.484", "H -0.735 -1.783 -0.554", "H -1.243 -2.969 -1.443"], "the products' complex": ["O -1.682 2.754 -1.837", "Ge -0.640 1.408 -1.362", "O -0.005 1.767 0.263", "O 0.602 1.371 -2.615", "O -1.538 -0.130 -1.356", "Ge 1.942 -1.332 1.344", "O 1.072 -0.745 2.871", "O 0.514 -2.250 0.734", "O 2.210 0.408 0.881", "F 2.891 -1.784 -0.266", "O -1.957 2.222 2.114", "O -0.008 -2.375 -2.004", "O 3.244 -2.254 2.196", "O 2.231 -0.810 -2.627", "O -3.595 3.052 0.075", "O -1.923 -1.146 1.100", "H -2.418 2.884 -1.181", "H 0.807 1.238 0.504", "H 1.202 0.582 -2.573", "H -3.079 2.755 0.867", "H 0.503 -2.386 -0.245", "H 2.768 0.460 0.089", "H -1.183 2.043 1.525", "H -1.682 2.961 2.677", "H 0.568 -1.466 3.278", "H 0.776 -1.970 -2.426", "H -1.761 -0.445 -0.434", "H 3.107 -2.175 3.153", "H 2.967 -0.830 -3.257", "H 2.590 -1.132 -1.764", "H -4.301 2.396 -0.028", "H -0.607 -1.607 -1.862", "H -1.039 -1.599 1.064", "H -2.576 -1.862 1.102"], "saddle 3": ["O -2.219 0.733 1.056", "Ge -1.043 1.553 0.112", "O -1.299 1.520 -1.655", "O -0.905 3.288 0.532", "O 0.626 0.861 0.405", "Ge 2.300 1.431 -0.309", "O 1.660 3.112 -0.457", "O 3.101 0.885 1.203", "O 2.108 0.286 -1.695", "F 3.947 1.990 -1.015", "O -2.833 -1.622 0.123", "O 0.687 -1.997 -1.960", "O -1.441 -0.190 3.368", "O 0.638 -1.011 1.936", "O -1.882 -1.044 -2.415", "O -0.408 -2.892 0.415", "H -2.648 -0.703 0.512", "H -1.518 0.604 -1.971", "H -0.014 3.575 0.236", "H 2.314 3.695 -0.873", "H 4.058 1.028 1.129", "H 2.887 0.328 -2.272", "H -0.984 -1.441 -2.350", "H -3.716 -1.884 0.421", "H 1.242 -1.182 -1.851", "H 1.173 -2.573 -2.568", "H -1.778 0.237 2.512", "H -0.079 -0.764 2.592", "H 0.657 -0.064 1.158", "H 0.261 -1.780 1.402", "H -1.246 0.546 3.967", "H -2.328 -1.325 -1.583", "H 0.011 -2.657 -0.446", "H -1.330 -2.545 0.339"], "intermediate 2": ["O -2.190 0.737 1.125", "Ge -1.069 1.576 0.142", "O -1.371 1.580 -1.611", "O -0.848 3.287 0.603", "O 0.621 0.840 0.339", "Ge 2.350 1.453 -0.306", "O 1.549 2.993 -0.770", "O 2.990 1.228 1.353", "O 2.360 0.063 -1.453", "F 3.993 2.043 -0.945", "O -2.872 -1.584 0.133", "O 0.642 -1.961 -2.018", "O -1.359 -0.222 3.423", "O 0.696 -1.162 1.888", "O -1.919 -0.963 -2.395", "O -0.504 -3.004 0.293", "H -2.661 -0.684 0.547", "H -1.585 0.665 -1.942", "H -0.004 3.579 0.200", "H 2.180 3.598 -1.192", "H 3.938 1.435 1.368", "H 3.177 0.060 -1.978", "H -1.017 -1.354 -2.343", "H -3.769 -1.820 0.411", "H 1.276 -1.228 -1.814", "H 1.082 -2.519 -2.676", "H -1.696 0.212 2.577", "H 0.014 -0.898 2.557", "H 0.663 0.007 0.966", "H 0.274 -1.894 1.365", "H -1.105 0.511 4.004", "H -2.360 -1.258 -1.566", "H -0.078 -2.719 -0.547", "H -1.400 -2.596 0.261"], "saddle 4": ["O -0.571 -2.588 1.116", "Ge 0.674 -1.395 1.256", "O 2.186 -2.086 1.855", "O 0.290 0.031 2.270", "O 0.870 -0.769 -0.444", "Ge -0.635 -0.937 -2.016", "O -0.812 0.840 -1.788", "O -1.582 -2.012 -1.011", "O 0.755 -1.489 -3.007", "F -1.737 -1.010 -3.481", "O -1.605 1.307 0.867", "O 4.177 -0.259 2.143", "O -3.567 -0.473 -0.073", "O 2.287 1.461 -0.608", "O -3.508 1.448 -2.065", "O 2.355 1.782 2.107", "H -1.094 -2.339 0.056", "H 2.917 -1.419 1.952", "H -0.458 0.534 1.834", "H -1.715 1.112 -2.082", "H 3.635 0.566 2.161", "H 1.538 -1.584 -2.441", "H -1.195 1.248 -0.027", "H -2.386 0.721 0.772", "H 4.701 -0.197 1.330", "H -2.896 -1.133 -0.414", "H -4.316 -0.987 0.263", "H 1.405 0.080 -0.518", "H 1.746 2.130 -1.054", "H 2.329 1.747 0.336", "H -3.682 0.749 -1.390", "H -3.952 1.138 -2.868", "H 2.289 2.559 2.682", "H 1.558 1.220 2.288"]}, "run_times": ["search by a learned potential (OrbMol-v2) plus a model of solvation (34 atoms): 781 s on 32 vCPUs (AMD EPYC).", "convergence of saddles, with the descents to their ends, by B3LYP-D4 in C-PCM water, in PySCF, 7 runs (34 atoms): 1,045 to 1,685 s each on 16 vCPUs (AMD EPYC, Intel Xeon).", "relaxation of the lowest candidates by B3LYP-D4 in C-PCM water, in PySCF, 4 runs (34 atoms): 650 to 879 s each on 16 vCPUs (AMD EPYC).", "vibrations by B3LYP-D4 in C-PCM water, in PySCF, 8 runs (34 atoms): 1,339 to 2,220 s each on 32 vCPUs (AMD EPYC, Intel Xeon).", "def2-TZVPD single points in PySCF, in four functionals in SMD water, and in ωB97M-V also in C-PCM and a vacuum, 10 runs (34 atoms): 1,229 to 2,104 s each on 8 vCPUs (AMD EPYC, Intel Xeon).", "search by a learned potential (OrbMol-v2) plus a model of solvation, 2 runs (15 to 19 atoms): 130 to 645 s each on 16 vCPUs (AMD EPYC).", "relaxation of the lowest candidates by B3LYP-D4 in C-PCM water, in PySCF (15 atoms): 366 s on 8 vCPUs (Intel Xeon).", "vibrations by B3LYP-D4 in C-PCM water, in PySCF, 2 runs (15 to 19 atoms): 256 to 385 s each on 16 vCPUs (AMD EPYC).", "relaxation of the lowest candidates by B3LYP-D4 in C-PCM water, in PySCF, 4 runs (2 to 19 atoms): 12 to 289 s each on 4 vCPUs (AMD EPYC, Intel Xeon).", "search by a learned potential (OrbMol-v2) plus a model of solvation, 3 runs (2 to 9 atoms): 11 to 198 s each on 4 vCPUs (AMD EPYC, Intel Xeon).", "vibrations by B3LYP-D4 in C-PCM water, in PySCF, 3 runs (2 to 9 atoms): 7 to 126 s each on 4 vCPUs (AMD EPYC).", "def2-TZVPD single points in PySCF, in four functionals in SMD water, and in ωB97M-V also in C-PCM and a vacuum, 5 runs (2 to 19 atoms): 11 to 336 s each on 4 vCPUs (AMD EPYC)."]}